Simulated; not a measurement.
{"formula": "NbIrSn", "space_group": "F-43m", "property": "infrared spectrum", "method": {"name": "r²SCAN, from the harmonic vibrations at Γ and the Born charges", "program": "dft", "known_error": "In our tests of r²SCAN on 200 measured infrared and Raman lines of 41 crystals, half of the frequencies were within 1.6% and nine in ten within 7%, soft ones worst, but no intensity was compared with a measurement."}, "notes": ["By symmetry, the optical modes are 2T2, seen in both Raman and infrared spectra.", "The lines are at their harmonic, transverse frequencies. Stability away from Γ wasn't calculated. Intensities are areas, averaged over directions and for a mole of the formula as it's written. A relative one has the largest as 100. Only the main shares of the kinetic energy are given.", "The values leave out spin–orbit coupling.", "The remaining notes are on the crystal's structure and ground state.", "In an intermetallic compound, boride, carbide or silicide of a transition metal, the gap in r²SCAN can be too wide as well as too narrow."], "structure": {"cell": {"a": 6.202}, "sites": [["Nb", "4a", 0, 0, 0], ["Ir", "4c", 0.25, 0.25, 0.25], ["Sn", "4b", 0.5, 0.5, 0.5]], "relaxed_in": "r²SCAN", "starting_structure": "a calculated one from the Alexandria database"}, "values": {"infrared_active_lines": 2, "strongest_line_cm-1": 194, "its_intensity_km_per_mol": 1335, "total_intensity_km_per_mol": 1360, "highest_polar_longitudinal_frequency_cm-1": 239, "lines": [{"frequency_cm-1": 189, "symmetry": "T2", "relative_intensity": 2, "raman_active": true, "kinetic_energy": "Sn 58%, Nb 39%"}, {"frequency_cm-1": 194, "symmetry": "T2", "relative_intensity": 100, "raman_active": true, "kinetic_energy": "Ir 50%, Nb 38%"}]}, "ground_state": {"method": "r²SCAN", "program": "dft", "energy_above_hull_meV_per_atom": 0, "magnetic_order": "none"}, "notes_on_the_results": {"notes": ["The Born charges, as means over directions and each element's atoms, are 4.59 for Nb, −6.38 for Ir and 1.79 for Sn. A flat surface's strongest phonon polariton, at which the permittivity is −1, lies at 237 cm⁻¹."]}, "run_times": {"this_property": ["r²SCAN DFPT Γ-point phonons, permittivity and Born charges with their ground state (3 atoms, 7×7×7 k-mesh, further k-points of its own for the field's response): 31 s on 4 vCPUs (AMD EPYC)."]}}